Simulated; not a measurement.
{"formula": "Ba4PdTaO8", "space_group": "Cmmm", "property": "band gap and magnetic moments under pressure", "method": {"name": "r²SCAN, from cells of slightly less and more volume with the shape and atoms relaxed, at 0 K", "program": "dft", "known_error": "In our tests of r²SCAN on nine mostly stiff crystals without moments, the gap's dE/d ln V was on average 1.0 eV from the measured one and its dE/dP 7 meV per GPa, though a soft crystal's error per GPa can be many times that, and those tests say nothing of a magnet's slopes."}, "notes": ["The slopes leave out spin–orbit coupling, which can change them.", "The remaining notes are on the crystal's structure and ground state.", "r²SCAN can choose the wrong magnetic order, or give one to a crystal that really has none."], "caution": "Some of these results are doubtful; see the notes after them.", "values": {"gap_slope_with_pressure_meV_per_GPa": -9.0, "gap_slope_with_log_volume_eV": 1.01, "least_direct_gap_slope_with_log_volume_eV": 0.92, "log_moment_slope_with_log_volume": 0.3, "hydrostatic_bulk_modulus_GPa": 112}, "structure": {"cell": {"a": 5.856, "b": 13.178, "c": 5.847}, "sites": [["Ba", "4i", 0, 0.3546, 0], ["Ba", "4j", 0, 0.1434, 0.5], ["Pd", "2a", 0, 0, 0], ["Ta", "2c", 0.5, 0, 0.5], ["O", "4i", 0, 0.1561, 0], ["O", "4j", 0, 0.3468, 0.5], ["O", "8o", 0.2615, 0, 0.2614]], "relaxed_in": "r²SCAN", "starting_structure": "a calculated one, made by putting other elements into a structure from the Materials Project or the Crystallography Open Database and relaxing it with the learned potential PET-OMat"}, "ground_state": {"method": "r²SCAN", "program": "dft", "energy_above_hull_meV_per_atom": 11, "band_gap_eV": 0.94, "band_gap_with_spin_orbit_eV": 0.93, "magnetic_order": "antiferromagnetic"}, "notes_on_the_results": {"notes": ["With 2% less and more volume (steps of 0.02 in ln V), and the shape and atoms relaxed, in the same magnetic order, the pressure changes by +2.37 and −2.12 GPa, which is a bulk modulus of 112 GPa. Each 1% of volume changes a by 0.32%, b by 0.35% and c by 0.33%.", "The r²SCAN gap changes by −21 meV when squeezed and by +19 meV when stretched, so dE/d ln V is 1.01 eV and dE/dP is −9.0 meV per GPa.", "The least direct gap changes by −19 meV when squeezed and by +18 meV when stretched, so its dE/d ln V is 0.92 eV and its dE/dP is −8.1 meV per GPa.", "The integral of the spin density's size, which is 0.08 μB per atom, changes by −0.61% when squeezed and by +0.59% when stretched, so d ln m/d ln V is 0.30.", "In this method a strain lowers the structure's energy, so it is mechanically unstable, and these results are for it with its symmetry kept.", "A slope of under 1 eV in the volume is within the method's error, so even its sign is unsure.", "The remaining notes are on the crystal's structure and ground state.", "Without a U, the gap in r²SCAN of a compound with moments on an open d shell can be several times too narrow."]}, "run_times": {"this_property": ["r²SCAN relaxation in a fixed cell, 7 runs (28 atoms, 96 k-points, spin-polarised): from 43 s (3 steps) to 81 s (4 steps) on 16 vCPUs (AMD EPYC), summing to 6.7 min.", "r²SCAN single point with band energies, 3 runs (28 atoms, 96 k-points, bands at 57 k-points, spin-polarised): 29 to 49 s each on 16 vCPUs (AMD EPYC), summing to 2.1 min.", "Together these used 2.3 vCPU-hours."]}}